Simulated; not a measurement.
{"formula": "C15H10N4O2", "space_group": "P-1", "property": "spin–orbit splittings at the band edges", "method": {"name": "r²SCAN with spin–orbit coupling", "program": "dft", "known_error": "In our tests on 11 semiconductors with no atom heavier than tellurium, r²SCAN's split-off energies were typically 5% under the measured ones (in Carrier and Wei, arXiv:cond-mat/0403409), while its gaps are usually too narrow, and its spin splittings have had only one test against measurement (Sakano et al., arXiv:1205.3005)."}, "notes": ["The bands, and so the gap, were made self-consistent with spin–orbit coupling, with no atom moved.", "The crystal has an inversion, which with time reversal keeps every level twofold, so no band's spins are split.", "Coordinates of k are in the reciprocal axes of the conventional cell.", "The remaining notes are on the crystal's structure and ground state.", "In a crystal of molecules, the gap in r²SCAN+rVV10 was typically 35 to 45% narrower than by G₀W₀ in our tests."], "structure": {"cell": {"a": 6.781, "b": 7.945, "c": 11.715, "alpha": 85.59, "beta": 82.71, "gamma": 73.07}, "sites": [["C", "2i", -0.0027, 0.2457, 0.0469], ["C", "2i", 0.0473, 0.3579, 0.1171], ["C", "2i", 0.1492, 0.1698, 0.9609], ["C", "2i", 0.2408, 0.3925, 0.1025], ["C", "2i", 0.2444, 0.0948, 0.5102], ["C", "2i", 0.2637, 0.5294, 0.735], ["C", "2i", 0.2597, 0.8344, 0.6595], ["C", "2i", 0.2549, 0.9221, 0.5435], ["C", "2i", 0.25, 0.1392, 0.3925], ["C", "2i", 0.2684, 0.6285, 0.5266], ["C", "2i", 0.2659, 0.7977, 0.4636], ["C", "2i", 0.264, 0.0138, 0.3124], ["C", "2i", 0.2707, 0.8402, 0.3467], ["C", "2i", 0.3446, 0.2026, 0.9457], ["C", "2i", 0.3939, 0.3134, 0.0155], ["H", "2i", 0.1185, 0.0843, 0.902], ["H", "2i", 0.1511, 0.7819, 0.9398], ["H", "2i", 0.2326, 0.1926, 0.5722], ["H", "2i", 0.2451, 0.2732, 0.364], ["H", "2i", 0.2681, 0.053, 0.2216], ["H", "2i", 0.2775, 0.7429, 0.2852], ["H", "2i", 0.3227, 0.4005, 0.6976], ["H", "2i", 0.3638, 0.5423, 0.7975], ["H", "2i", 0.4573, 0.1388, 0.8769], ["H", "2i", 0.4566, 0.6604, 0.9975], ["O", "2i", 0.2653, 0.8914, 0.7517], ["O", "2i", 0.2769, 0.4874, 0.4911], ["N", "2i", 0.0585, 0.5418, 0.7933], ["N", "2i", 0.0607, 0.5482, 0.2442], ["N", "2i", 0.2395, 0.5102, 0.1828], ["N", "2i", 0.2615, 0.661, 0.6435]], "relaxed_in": "r²SCAN+rVV10", "starting_structure": "a measured one from the Crystallography Open Database"}, "values": {"r²SCAN_gap_without_the_coupling_eV": 2.59, "r²SCAN_gap_with_the_coupling_eV": 2.58, "valence_top_at": "near k = (0.28, 0.27, −0.08)", "conduction_bottom_at": "zone-boundary point k = (0.5, 0, 0.5)", "valence_spin_splitting_meV": 0, "valence_spin_splitting_coefficient_α_eV_Å": 0, "conduction_spin_splitting_meV": 0, "conduction_spin_splitting_coefficient_α_eV_Å": 0}, "ground_state": {"method": "r²SCAN+rVV10", "program": "dft", "energy_above_hull_meV_per_atom": 254, "magnetic_order": "none"}, "notes_on_the_results": {"notes": ["Without the coupling, neither edge is a threefold level that lies clear of the other bands, so no split-off energy is given.", "The remaining notes are on the crystal's structure and ground state.", "Its volume ends 6% smaller than in the measured structure from which it began. The calculation leaves out thermal and zero-point expansion."]}, "run_times": {"this_property": ["r²SCAN single point, 2 runs (62 atoms): 13 s (18 k-points) and 43 s (80 k-points) on 16 vCPUs (Intel Xeon).", "r²SCAN single point with band energies, 2 runs (62 atoms, 18 k-points): 22 s (bands at 52 k-points) and 61 s (bands at 75 k-points) on 16 vCPUs (Intel Xeon).", "r²SCAN+SOC single point with band energies (62 atoms, 18 k-points, with a search for the band edges over many further k-points): 30 s on 16 vCPUs (Intel Xeon).", "Together these used 45 vCPU-minutes."]}}